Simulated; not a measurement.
{"formula": "C6H17Cl2N3O5Pt", "space_group": "P-1", "property": "band gap", "method": {"name": "HSE06, without phonons or spin–orbit coupling, but for the values that name the coupling", "program": "dft", "known_error": "In our tests on crystals of molecules or rare-gas atoms, HSE06's gap was 2 to 4.6 eV narrower than our G₀W₀'s and 3.8 narrower than one measured band gap, though 0.3 above one edge of absorption."}, "notes": ["If this gap lies between the filled and the empty d levels of Pt, excitations within that shell can absorb light far below it.", "HSE06's band edges were sought on its k-mesh, at points where the ground state's bands lie at or near their edges, and where its own levels pointed to a narrower gap. So a place that symmetry doesn't fix is usually taken from those bands, and is only rough.", "The change that spin–orbit coupling makes to the gap is from HSE06 made self-consistent with it.", "Coordinates of k are in the reciprocal axes of the conventional cell."], "values": {"band_gap_eV": 4.05, "gap_type": "direct", "valence_top_at": "near k = (0.37, −0.47, 0.44)", "conduction_bottom_at": "near k = (0.37, −0.47, 0.44)", "least_direct_gap_eV": 4.05, "band_gap_with_spin_orbit_eV": 4.11, "least_direct_gap_with_spin_orbit_eV": 4.11}, "structure": {"cell": {"a": 7.617, "b": 8.895, "c": 10.127, "alpha": 94.29, "beta": 96.01, "gamma": 108.33}, "sites": [["N", "2i", 0.0438, 0.2255, 0.4447], ["N", "2i", 0.3226, 0.4932, 0.6126], ["N", "2i", 0.4388, 0.8022, 0.9221], ["H", "2i", 0.0251, 0.7251, 0.9129], ["H", "2i", 0.0532, 0.114, 0.425], ["H", "2i", 0.0665, 0.901, 0.8324], ["H", "2i", 0.0873, 0.7765, 0.5967], ["H", "2i", 0.1396, 0.3004, 0.3947], ["H", "2i", 0.1684, 0.9077, 0.9996], ["H", "2i", 0.1719, 0.6278, 0.2082], ["H", "2i", 0.2787, 0.1667, 0.0781], ["H", "2i", 0.3046, 0.5977, 0.651], ["H", "2i", 0.3297, 0.4978, 0.5127], ["H", "2i", 0.3496, 0.8427, 0.1081], ["H", "2i", 0.4204, 0.6704, 0.0859], ["H", "2i", 0.414, 0.2096, 0.2396], ["H", "2i", 0.4277, 0.3623, 0.1326], ["H", "2i", 0.4478, 0.4887, 0.656], ["H", "2i", 0.4112, 0.1387, 0.8866], ["H", "2i", 0.4522, 0.0628, 0.6101], ["Pt", "2i", 0.1075, 0.3004, 0.6452], ["C", "2i", 0.1298, 0.8385, 0.9017], ["C", "2i", 0.1726, 0.5583, 0.293], ["C", "2i", 0.2884, 0.8057, 0.8423], ["C", "2i", 0.3896, 0.1559, 0.5874], ["C", "2i", 0.412, 0.2363, 0.1366], ["C", "2i", 0.4481, 0.7944, 0.0652], ["O", "2i", 0.057, 0.5613, 0.377], ["O", "2i", 0.26, 0.1527, 0.6633], ["O", "2i", 0.2787, 0.7817, 0.7179], ["O", "2i", 0.2781, 0.4784, 0.3078], ["O", "2i", 0.439, 0.2455, 0.5033], ["Cl", "2i", 0.1466, 0.9143, 0.3188], ["Cl", "2i", 0.189, 0.3917, 0.8722]], "relaxed_in": "r²SCAN+rVV10", "starting_structure": "a measured one from the Crystallography Open Database"}, "ground_state": {"method": "r²SCAN+rVV10", "program": "dft", "energy_above_hull_meV_per_atom": 179, "band_gap_eV": 2.94, "band_gap_with_spin_orbit_eV": 2.98, "magnetic_order": "none"}, "notes_on_the_results": {"notes": ["The valence bands are as high at the zone-boundary point k = (−0.5, 0.5, 0.5), to within 0.01 eV.", "The conduction bands are as low at a point near k = (0.24, −0.24, 0.24), to within 0.01 eV."]}, "run_times": {"this_property": ["HSE06 single point with band energies (68 atoms, 18 k-points, bands at 8 k-points): 46 s on 32 vCPUs (Intel Xeon).", "HSE06 single point with band energies (68 atoms, 8 k-points, bands at 4 k-points): 26 s on 16 vCPUs (AMD EPYC).", "HSE06+SOC single point with band energies (68 atoms, 8 k-points, bands at 4 k-points): 8.0 min on 32 vCPUs (Intel Xeon).", "Together these used 4.8 vCPU-hours."]}}